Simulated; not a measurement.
{"series": "A free film of β (C2/m) Ga2O3 with (100) faces, at its crystal's own lattice, bare", "what_changes": "the thickness", "about": "These values are gathered from the members' own records, and the series may have further members that aren't given here. A pair of members is compared in the methods that have both. The methods disagree on it if two put it in opposite orders, each by more than any stated margin, and it's otherwise too close to tell if one is within that margin. Signs are counted likewise. A percentage is null where the mean size is within the margin. Agreement between methods doesn't show that they're right.", "quantities": [{"quantity": "the mean surface energy of its two faces, in J/m²", "methods_and_checks": ["Single points, in VASP unless another code is named, on r²SCAN+rVV10 structures that the learned potential PET-MAD searched, at 0 K with static nuclei. One-shot HSE06 is HSE06's energy and levels on r²SCAN+rVV10's orbitals, without self-consistency. r²SCAN+rVV10's bare surface energies, as means over Wulff shapes, against 17 measured on oxides, nearly all by calorimetry on powders: 28% off on average (our mark is 25%), and 7 are too large in size; the changes between them are 79% off (mark 50%), and 37 of 49 go the right way. This missed our marks. The measurements disagree too: monoclinic ZrO2 has 3.45 J/m² by its heat of solution (Radha et al., 2009), and 1.93 by that of adsorbing water (Drazin and Castro, 2015). r²SCAN+rVV10's shifts of the outer atoms, against 18 from diffraction on TiO2, Al2O3, MgO and ZnO: 64% off on average (our mark is 40%), and 12 are too large in size; 16 of 18 have the right sign. This missed our marks. A search with twice the effort, from another seed, found a lower form, by over 0.02 J/m², in 0 of 40 bare films that keep their phase. The largest gain was 0.00 J/m², or 0% of their mean surface energy. The records give the forms so found, but a film with no such start may have missed as much."], "members": [{"member": "2 layers", "r²SCAN+rVV10": 0.836, "r²SCAN": 0.628, "PBEsol": 0.547, "LDA": 0.739, "one-shot HSE06": 0.489, "HSE06": 0.488}, {"member": "3 layers", "note": "Its cut leaves two unlike faces.", "r²SCAN+rVV10": 1.166, "r²SCAN": 0.932, "PBEsol": 0.816, "LDA": 1.048, "one-shot HSE06": 0.78, "HSE06": 0.777}, {"member": "4 layers", "r²SCAN+rVV10": 0.882, "r²SCAN": 0.667, "PBEsol": 0.585, "LDA": 0.774, "one-shot HSE06": 0.533}, {"member": "6 layers", "r²SCAN+rVV10": 0.889, "r²SCAN": 0.673, "PBEsol": 0.59, "LDA": 0.774, "one-shot HSE06": 0.538, "PBEsol in Quantum ESPRESSO": 0.601}, {"member": "8 layers", "r²SCAN+rVV10": 0.888, "r²SCAN": 0.674, "PBEsol": 0.591, "LDA": 0.772, "one-shot HSE06": 0.539}], "agreement": {"margin": 0.02, "all methods": {"on_each_member's_sign": {"agree": 5, "disagree": 0}, "on_each_pair's_order": {"agree": 7, "disagree": 0, "too_close_to_tell": 3}}, "r²SCAN against r²SCAN+rVV10": {"on_each_member's_sign": {"agree": 5, "disagree": 0}, "on_each_pair's_order": {"agree": 7, "disagree": 0, "too_close_to_tell": 3}, "mean_difference": -0.217, "mean_absolute_difference_as_percent_of_the_mean_size": 23.3, "mean_absolute_difference_in_changes_between_members_as_percent_of_their_mean_size": 8.1}, "PBEsol against r²SCAN+rVV10": {"on_each_member's_sign": {"agree": 5, "disagree": 0}, "on_each_pair's_order": {"agree": 7, "disagree": 0, "too_close_to_tell": 3}, "mean_difference": -0.306, "mean_absolute_difference_as_percent_of_the_mean_size": 32.9, "mean_absolute_difference_in_changes_between_members_as_percent_of_their_mean_size": 18.6}, "LDA against r²SCAN+rVV10": {"on_each_member's_sign": {"agree": 5, "disagree": 0}, "on_each_pair's_order": {"agree": 7, "disagree": 0, "too_close_to_tell": 3}, "mean_difference": -0.111, "mean_absolute_difference_as_percent_of_the_mean_size": 11.9, "mean_absolute_difference_in_changes_between_members_as_percent_of_their_mean_size": 7.5}, "one-shot HSE06 against r²SCAN+rVV10": {"on_each_member's_sign": {"agree": 5, "disagree": 0}, "on_each_pair's_order": {"agree": 7, "disagree": 0, "too_close_to_tell": 3}, "mean_difference": -0.356, "mean_absolute_difference_as_percent_of_the_mean_size": 38.2, "mean_absolute_difference_in_changes_between_members_as_percent_of_their_mean_size": 12.0}, "HSE06 against r²SCAN+rVV10": {"on_each_member's_sign": {"agree": 2, "disagree": 0}, "on_each_pair's_order": {"agree": 1, "disagree": 0}, "mean_difference": -0.368, "mean_absolute_difference_as_percent_of_the_mean_size": 36.8, "mean_absolute_difference_in_changes_between_members_as_percent_of_their_mean_size": 12.4}}}, {"quantity": "the film's energy over the compound's usual crystal, in meV per cation", "methods_and_checks": ["Single points, in VASP unless another code is named, on r²SCAN+rVV10 structures that the learned potential PET-MAD searched, at 0 K with static nuclei. One-shot HSE06 is HSE06's energy and levels on r²SCAN+rVV10's orbitals, without self-consistency. r²SCAN+rVV10's bare surface energies, as means over Wulff shapes, against 17 measured on oxides, nearly all by calorimetry on powders: 28% off on average (our mark is 25%), and 7 are too large in size; the changes between them are 79% off (mark 50%), and 37 of 49 go the right way. This missed our marks. The measurements disagree too: monoclinic ZrO2 has 3.45 J/m² by its heat of solution (Radha et al., 2009), and 1.93 by that of adsorbing water (Drazin and Castro, 2015). r²SCAN+rVV10's shifts of the outer atoms, against 18 from diffraction on TiO2, Al2O3, MgO and ZnO: 64% off on average (our mark is 40%), and 12 are too large in size; 16 of 18 have the right sign. This missed our marks. A search with twice the effort, from another seed, found a lower form, by over 0.02 J/m², in 0 of 40 bare films that keep their phase. The largest gain was 0.00 J/m², or 0% of their mean surface energy. The records give the forms so found, but a film with no such start may have missed as much."], "members": [{"member": "2 layers", "r²SCAN+rVV10": 461.5, "r²SCAN": 346.5, "PBEsol": 301.8, "LDA": 408.0, "one-shot HSE06": 269.7, "HSE06": 269.5}, {"member": "3 layers", "note": "Its cut leaves two unlike faces.", "r²SCAN+rVV10": 429.0, "r²SCAN": 342.9, "PBEsol": 300.1, "LDA": 385.6, "one-shot HSE06": 287.0, "HSE06": 285.9}, {"member": "4 layers", "r²SCAN+rVV10": 243.5, "r²SCAN": 184.2, "PBEsol": 161.5, "LDA": 213.6, "one-shot HSE06": 147.1}, {"member": "6 layers", "r²SCAN+rVV10": 163.5, "r²SCAN": 123.9, "PBEsol": 108.5, "LDA": 142.4, "one-shot HSE06": 98.9}, {"member": "8 layers", "r²SCAN+rVV10": 122.6, "r²SCAN": 93.0, "PBEsol": 81.5, "LDA": 106.4, "one-shot HSE06": 74.3}], "agreement": {"margin": 3.0, "all methods": {"on_each_member's_sign": {"agree": 5, "disagree": 0}, "on_each_pair's_order": {"agree": 9, "disagree": 1}}, "r²SCAN against r²SCAN+rVV10": {"on_each_member's_sign": {"agree": 5, "disagree": 0}, "on_each_pair's_order": {"agree": 10, "disagree": 0}, "mean_difference": -65.9, "mean_absolute_difference_as_percent_of_the_mean_size": 23.2, "mean_absolute_difference_in_changes_between_members_as_percent_of_their_mean_size": 23.0}, "PBEsol against r²SCAN+rVV10": {"on_each_member's_sign": {"agree": 5, "disagree": 0}, "on_each_pair's_order": {"agree": 9, "disagree": 0, "too_close_to_tell": 1}, "mean_difference": -93.3, "mean_absolute_difference_as_percent_of_the_mean_size": 32.9, "mean_absolute_difference_in_changes_between_members_as_percent_of_their_mean_size": 33.0}, "LDA against r²SCAN+rVV10": {"on_each_member's_sign": {"agree": 5, "disagree": 0}, "on_each_pair's_order": {"agree": 10, "disagree": 0}, "mean_difference": -32.8, "mean_absolute_difference_as_percent_of_the_mean_size": 11.6, "mean_absolute_difference_in_changes_between_members_as_percent_of_their_mean_size": 10.3}, "one-shot HSE06 against r²SCAN+rVV10": {"on_each_member's_sign": {"agree": 5, "disagree": 0}, "on_each_pair's_order": {"agree": 9, "disagree": 1}, "mean_difference": -109.0, "mean_absolute_difference_as_percent_of_the_mean_size": 38.2, "mean_absolute_difference_in_changes_between_members_as_percent_of_their_mean_size": 38.6}, "HSE06 against r²SCAN+rVV10": {"on_each_member's_sign": {"agree": 2, "disagree": 0}, "on_each_pair's_order": {"agree": 0, "disagree": 1}, "mean_difference": -168.0, "mean_absolute_difference_as_percent_of_the_mean_size": 37.6, "mean_absolute_difference_in_changes_between_members_as_percent_of_their_mean_size": 150.5}}}, {"quantity": "the film's gap, in eV", "methods_and_checks": ["Single points, in VASP unless another code is named, on r²SCAN+rVV10 structures that the learned potential PET-MAD searched, at 0 K with static nuclei. One-shot HSE06 is HSE06's energy and levels on r²SCAN+rVV10's orbitals, without self-consistency. The crystals' ionisation energies in HSE06, one-shot or self-consistent, against 9 from photoemission on oxides and GaN: 7% off on average (our mark is 10%), and 3 are too large in size; the changes between them are 71% off (mark 50%), and 24 of 27 go the right way. This missed our marks. A search with twice the effort, from another seed, found a lower form, by over 0.02 J/m², in 0 of 40 bare films that keep their phase. The largest gain was 0.00 J/m², or 0% of their mean surface energy. The records give the forms so found, but a film with no such start may have missed as much. One-shot gaps are wider than self-consistent ones by 10% in TiO2, 32% in CeO2, and within 5% of them in our other compounds that had both."], "members": [{"member": "2 layers", "r²SCAN+rVV10": 2.86, "one-shot HSE06": 3.99, "HSE06": 4.0}, {"member": "3 layers", "note": "Its cut leaves two unlike faces.", "r²SCAN+rVV10": 1.86, "one-shot HSE06": 3.04, "HSE06": 2.97}, {"member": "4 layers", "r²SCAN+rVV10": 2.87, "one-shot HSE06": 4.02}, {"member": "6 layers", "r²SCAN+rVV10": 2.9, "one-shot HSE06": 4.05}, {"member": "8 layers", "r²SCAN+rVV10": 2.91, "one-shot HSE06": 4.07}], "agreement": {"margin": 0.05, "all methods": {"on_each_member's_sign": {"agree": 5, "disagree": 0}, "on_each_pair's_order": {"agree": 4, "disagree": 0, "too_close_to_tell": 6}}, "one-shot HSE06 against r²SCAN+rVV10": {"on_each_member's_sign": {"agree": 5, "disagree": 0}, "on_each_pair's_order": {"agree": 4, "disagree": 0, "too_close_to_tell": 6}, "mean_difference": 1.15, "mean_absolute_difference_as_percent_of_the_mean_size": 43.1, "mean_absolute_difference_in_changes_between_members_as_percent_of_their_mean_size": 5.1}, "HSE06 against r²SCAN+rVV10": {"on_each_member's_sign": {"agree": 2, "disagree": 0}, "on_each_pair's_order": {"agree": 1, "disagree": 0}, "mean_difference": 1.12, "mean_absolute_difference_as_percent_of_the_mean_size": 47.7, "mean_absolute_difference_in_changes_between_members_as_percent_of_their_mean_size": 3.0}}}, {"quantity": "the crystal's ionisation energy through the film's faces, as their mean, in eV", "methods_and_checks": ["Single points, in VASP unless another code is named, on r²SCAN+rVV10 structures that the learned potential PET-MAD searched, at 0 K with static nuclei. One-shot HSE06 is HSE06's energy and levels on r²SCAN+rVV10's orbitals, without self-consistency. The crystals' ionisation energies in HSE06, one-shot or self-consistent, against 9 from photoemission on oxides and GaN: 7% off on average (our mark is 10%), and 3 are too large in size; the changes between them are 71% off (mark 50%), and 24 of 27 go the right way. This missed our marks. A search with twice the effort, from another seed, found a lower form, by over 0.02 J/m², in 0 of 40 bare films that keep their phase. The largest gain was 0.00 J/m², or 0% of their mean surface energy. The records give the forms so found, but a film with no such start may have missed as much. One-shot gaps are wider than self-consistent ones by 10% in TiO2, 32% in CeO2, and within 5% of them in our other compounds that had both."], "members": [{"member": "2 layers", "r²SCAN+rVV10": 7.4, "one-shot HSE06": 8.24, "HSE06": 8.17}, {"member": "3 layers", "note": "Its cut leaves two unlike faces.", "r²SCAN+rVV10": 8.35, "one-shot HSE06": 9.19, "HSE06": 9.17}, {"member": "4 layers", "r²SCAN+rVV10": 7.35, "one-shot HSE06": 8.2}, {"member": "6 layers", "r²SCAN+rVV10": 7.33, "one-shot HSE06": 8.18}, {"member": "8 layers", "r²SCAN+rVV10": 7.33, "one-shot HSE06": 8.17}], "agreement": {"margin": 0.05, "all methods": {"on_each_member's_sign": {"agree": 5, "disagree": 0}, "on_each_pair's_order": {"agree": 6, "disagree": 0, "too_close_to_tell": 4}}, "one-shot HSE06 against r²SCAN+rVV10": {"on_each_member's_sign": {"agree": 5, "disagree": 0}, "on_each_pair's_order": {"agree": 6, "disagree": 0, "too_close_to_tell": 4}, "mean_difference": 0.844, "mean_absolute_difference_as_percent_of_the_mean_size": 11.2, "mean_absolute_difference_in_changes_between_members_as_percent_of_their_mean_size": 1.4}, "HSE06 against r²SCAN+rVV10": {"on_each_member's_sign": {"agree": 2, "disagree": 0}, "on_each_pair's_order": {"agree": 1, "disagree": 0}, "mean_difference": 0.795, "mean_absolute_difference_as_percent_of_the_mean_size": 10.1, "mean_absolute_difference_in_changes_between_members_as_percent_of_their_mean_size": 5.3}}}, {"quantity": "the mean surface stress, in N/m", "methods_and_checks": ["Single points, in VASP unless another code is named, on r²SCAN+rVV10 structures that the learned potential PET-MAD searched, at 0 K with static nuclei. One-shot HSE06 is HSE06's energy and levels on r²SCAN+rVV10's orbitals, without self-consistency. It hasn't been checked against measurements. A search with twice the effort, from another seed, found a lower form, by over 0.02 J/m², in 0 of 40 bare films that keep their phase. The largest gain was 0.00 J/m², or 0% of their mean surface energy. The records give the forms so found, but a film with no such start may have missed as much."], "members": [{"member": "2 layers", "r²SCAN+rVV10": 2.69}, {"member": "3 layers", "note": "Its cut leaves two unlike faces.", "r²SCAN+rVV10": 2.53}, {"member": "4 layers", "r²SCAN+rVV10": 2.53}, {"member": "6 layers", "r²SCAN+rVV10": 2.43}, {"member": "8 layers", "r²SCAN+rVV10": 2.4}]}]}